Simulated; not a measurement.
{"formula": "BaMg2Pb2", "space_group": "P4/nmm", "property": "Seebeck coefficient against doping and temperature", "of": {"carriers": "electrons"}, "method": {"name": "Boltzmann equation at a constant relaxation time, on HSE06's bands with spin–orbit coupling, as our own script fitted them to its levels and r²SCAN's", "program": "The DFT code and BoltzTraP2 26.3.1", "known_error": "In our tests on five undoped semimetals at 300 K, it had the wrong sign in two, and missed the measured coefficients by 8 to 79 μV/K, while it gave another, Fe₂VAl, a false gap of about 1 eV. In later tests with the DFT code on ScAs and WSi₂, whose bands overlap by over 1 eV, it had the right signs, and missed their small coefficients by up to 7 μV/K. Our only test on a doped crystal whose bands overlap by over 0.1 eV in r²SCAN was Cu₃SbSe₄, which is really a semiconductor, and there it missed measured coefficients by up to 370 μV/K. Our checks add no k-points between the lines that a note describes, so a value can occasionally be off by several times what they show, above all where many bands cross near an edge, as in a supercell."}, "notes": ["Each mass is that of one parabolic band with as many electrons and the same conductivity or Seebeck coefficient. Those are of the electrons alone, and count the undoped crystal's own among them.", "While one sign of carrier conducts, the coefficient depends on how the relaxation time changes with energy, and not on its length. The second set of values has scattering in proportion to the density of states, which in doped crystals missed measurements by more, nearly always falling short, and sometimes had the wrong sign. Among undoped semimetals it had the measured sign in CoSi, NbP, NbAs, TaAs and ScAs, but on r²SCAN's bands not in Fe₂VAl.", "Doping only moves the Fermi level in the static crystal's bands, which is crude at 10²¹ per cm³. Phonon drag and polarons are left out, and whether the crystal can be so doped or so heated isn't calculated."], "caution": "Some of these results are doubtful; see the notes after them.", "structure": {"origin_choice": 2, "cell": {"a": 4.985, "c": 12.297}, "sites": [["Ba", "2c", 0.25, 0.25, 0.25], ["Mg", "2a", 0.75, 0.25, 0], ["Mg", "2c", 0.25, 0.25, 0.6351], ["Pb", "2b", 0.75, 0.25, 0.5], ["Pb", "2c", 0.25, 0.25, 0.8661]], "relaxed_in": "r²SCAN", "starting_structure": "a measured one from the Crystallography Open Database"}, "values": {"net_doping_per_cm3": [1e+18, 1e+19, 1e+20, 1e+21], "seebeck_coefficient_microvolt_per_K": {"300 K": [-18, -18, -14, -5], "600 K": [-35, -35, -31, -10], "900 K": [-43, -43, -40, -18]}, "seebeck_coefficient_with_scattering_by_density_of_states_microvolt_per_K": {"300 K": [-33, -32, -27, -15], "600 K": [-54, -53, -49, -29], "900 K": [-68, -68, -65, -42]}, "seebeck_coefficient_by_axis_microvolt_per_K": {"a": {"300 K": [-19, -19, -14, -5], "600 K": [-37, -36, -32, -11], "900 K": [-46, -45, -42, -18]}, "c": {"300 K": [null, null, null, null], "600 K": [null, 67, null, null], "900 K": [85, 85, 86, null]}}, "conductivity_over_relaxation_time_1e18_per_ohm_m_s": {"300 K": [250, 250, 260, 290], "600 K": [240, 240, 250, 290], "900 K": [230, 230, 240, 290]}, "conductivity_over_relaxation_time_by_axis_1e18_per_ohm_m_s": {"a": {"300 K": [380, 380, 390, 430], "600 K": [350, 350, 360, 430], "900 K": [340, 340, 350, 430]}, "c": {"300 K": [null, null, null, null], "600 K": [null, 11, null, null], "900 K": [11, 11, 11, null]}}, "undoped_seebeck_coefficient_microvolt_per_K": {"300 K": -18, "600 K": -35, "900 K": -44}, "undoped_seebeck_coefficient_with_scattering_by_density_of_states_microvolt_per_K": {"300 K": -33, "600 K": -54, "900 K": -68}, "undoped_seebeck_coefficient_by_axis_microvolt_per_K": {"a": {"300 K": -19, "600 K": -37, "900 K": -46}, "c": {"300 K": null, "600 K": 66, "900 K": 84}}, "undoped_conductivity_over_relaxation_time_1e18_per_ohm_m_s": {"300 K": 250, "600 K": 240, "900 K": 230}, "undoped_conductivity_over_relaxation_time_by_axis_1e18_per_ohm_m_s": {"a": {"300 K": 370, "600 K": 350, "900 K": 340}, "c": {"300 K": null, "600 K": 11, "900 K": 11}}, "undoped_carriers_of_each_sign_per_cm3": {"300 K": 7e+20, "600 K": 7.2e+20, "900 K": 7.5e+20}, "fermi_level_above_the_conduction_band_bottom_eV": {"300 K": [0.29, 0.29, 0.31, 0.47], "600 K": [0.3, 0.3, 0.31, 0.47], "900 K": [0.3, 0.3, 0.32, 0.48]}, "conductivity_mass_in_electron_masses": {"300 K": [0.087, 0.087, 0.091, 0.14], "600 K": [0.096, 0.096, 0.1, 0.14], "900 K": [0.11, 0.11, 0.11, 0.14]}, "seebeck_mass_in_electron_masses": {"300 K": [0.59, 0.58, 0.47, null], "600 K": [0.62, 0.61, 0.56, 0.27], "900 K": [0.58, 0.58, 0.55, 0.31]}, "highest_power_factor_over_relaxation_time_1e10_W_per_m_K2_s": {"300 K": null, "600 K": 30, "900 K": 43}, "doping_at_that_power_factor_per_cm3": {"300 K": null, "600 K": 1e+17, "900 K": 1e+17}, "seebeck_coefficient_at_that_power_factor_microvolt_per_K": {"300 K": null, "600 K": -35, "900 K": -44}, "overlap_of_these_bands_eV": 0.92}, "ground_state": {"method": "r²SCAN", "program": "dft", "energy_above_hull_meV_per_atom": 0, "magnetic_order": "none"}, "notes_on_the_results": {"notes": ["The bands are r²SCAN's, corrected by a fit to HSE06's own levels at 48 k-points. Near the edges the fit misses a point that is left out of it by about 8 meV, on average.", "The bands have an overlap of 0.92 eV. A narrow gap or an overlap can change much with the method, and these results with it.", "The sums count the calculated bands' states within 1.2 eV of the band edges, with BoltzTraP2's limit on the Fermi function's argument (fd._FD_XMAX) set to 60. For the second set, our script finds the mean squared velocity at each energy in bins of 0.005 meV, on up to eight randomly shifted k-meshes.", "BoltzTraP2 interpolated the bands from 1,331 k-points that symmetry leaves distinct, and misses further points near the edges by about 4 meV. The crystal's lattice planes lie up to 12.3 Å apart, so each k-point near a band edge was put on a line of 16 across the zone, at right angles to those planes. As a check, the sums were repeated with lines of half as many, and with a Fourier series that is smoother from one line to the next, and on a coarser mesh of the interpolated bands, each time with other random shifts. That changes the given tables of Seebeck coefficients and conductivities by 5% or less, with a coefficient's size taken as at least 86 μV/K and at most 500. Any that it changes by over 5%, or doesn't give, is null, as is an axis's coefficient wherever its conductivity is. So is any mass or power factor that rests on one, or itself changes by over 10%, or whose best doping isn't settled. The values along an axis are null wherever it conducts under 2% as well as the best, since the fit's errors of a few meV can exceed the bands' own dispersion along it.", "If the real crystal has a gap, even HSE06 may leave it too narrow or closed, since the structure was relaxed without one, which can move the bonds that set it.", "The undoped crystal's own electrons and holes change the coefficient by 10 μV/K or more up to 10²⁰ per cm³ at 300 K, up to 10²¹ at 600 K and up to 10²¹ at 900 K, and the second set's often at heavier doping and lower temperature too. Those values hang on the overlap, and on giving electrons and holes the same relaxation time.", "The undoped values hang on the overlap, and the coefficient above all on the assumption that electrons and holes have the same relaxation time.", "The values without an axis are for grains of all orientations side by side. It can conduct under 5% as well along c as it does at best, so the coefficient there is of little use, and a few carriers of the other sign can set it.", "The highest power factor is sought among the dopings of 10¹⁷ to 10²¹ per cm³ that give the coefficient the carriers' own sign, and leave the Fermi level within 0.5 eV of the overlap. At 600 and 900 K it is still rising at one of those limits. At 600 and 900 K its coefficient is under 100 μV/K in size, so the carriers' own conduction of heat would leave a poor thermoelectric."]}, "run_times": {"this_property": ["r²SCAN+SOC single point with band energies, 10 runs (10 atoms, 196 k-points): from 12 s (bands at 6 k-points) to 45 s (bands at 88 k-points) on 16 vCPUs, summing to 5.2 min.", "Gaussian-process model of a hybrid's correction to the bands, 4 runs: 1 to 2 s each on 4 vCPUs (AMD EPYC), summing to 5 s.", "HSE06+SOC single point with band energies, 3 runs (10 atoms, 16 k-points, light settings): from 70 s (bands at 12 k-points) to 91 s (bands at 18 k-points) on 16 vCPUs (AMD EPYC), summing to 4.0 min.", "r²SCAN+SOC single point with band energies, 6 runs (10 atoms, 196 k-points, bands at 119 k-points): 85 s to 1.9 min each on 16 vCPUs (Intel Xeon), summing to 9.7 min.", "BoltzTraP2, band interpolation and Boltzmann transport, 4 runs (10 atoms, 11 bands): from 25 s (860 irreducible k-points) to 57 s (1,331 irreducible k-points) on 4 vCPUs (AMD EPYC), summing to 2.5 min.", "Together these used 5.2 vCPU-hours."]}}